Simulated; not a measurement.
{"formula": "BaSi4O9", "space_group": "P321", "property": "doping limits", "method": {"name": "r²SCAN supercells of the charged native defects, at one k-point, corrected for their size, and set against HSE06's band edges", "program": "VASP 6.6.1, with our DFT code for the band edges and the permittivity, and pydefect 0.10.1 for the correction", "known_error": "Where two crystals' limits differed by 0.75 eV or more, the one with the lower value had reached the higher measured carrier density in 26 of 26 p-type pairs, mostly against three oxides, and 36 of 47 n-type ones, and in wide gaps the limits can be too hopeful by 0.7 eV or more."}, "notes": ["The limits are from vacancies of Ba, Si and O; interstitial Ba, Si and O; the antisites O on Ba, O on Si, Ba on O and Si on O. Of the sites of Si and O, only three each were calculated. Net charges are in brackets, with any spin. With its electrons paired, each is taken at its usual charges, or, if it has none, at growing charges of both signs, up to one that is too great for it, and beyond 4 only as far as its ions' full charges lead. Unpaired electrons are tried where one of those states has a level for them. A listed state needn't be the defect's stable one anywhere in the gap, and at a high charge may include carriers that the host traps beside it. The supercell has 126 atoms, and its images lie 11.3 Å apart. There, at one mean-value k-point, away from Γ, VASP relaxed 124 defect structures with PBEsol, and then, with r²SCAN, each defect's best at each charge that it held. A relaxation stops, often at its first step in the second functional, once it is predicted to gain under 4 meV more in the first or 8 meV in the second, and that gain is counted. One that runs out of steps may have up to 50 meV left. The size correction (after Kumagai and Oba) uses a static permittivity of 8.3 to 9.2 by axis.", "A limit is the Fermi level at which the first of these native defects costs nothing, and says nothing of whether a dopant dissolves or is shallow.", "The remaining notes are on the crystal's structure and ground state.", "The measured crystal that matches it was made under high pressure, and may be only metastable at normal pressure.", "A real form can lie above another if it is made at high pressure or temperature. DFT can also misrank two forms, as r²SCAN puts rutile above anatase, and hcp Co above bcc.", "The gap in r²SCAN is typically 20 to 30% too narrow, by our tests."], "caution": "Some of these results are doubtful; see the notes after them.", "structure": {"cell": {"a": 11.266, "c": 4.487}, "sites": [["Ba", "3e", 0.3343, 0, 0], ["Si", "1a", 0, 0, 0], ["Si", "2d", "1/3", "2/3", 0.9032], ["Si", "3f", 0.8188, 0, 0.5], ["Si", "6g", 0.1477, 0.6649, 0.4125], ["O", "3f", 0.5289, 0, 0.5], ["O", "6g", 0.0713, 0.1491, 0.7657], ["O", "6g", 0.1114, 0.7863, 0.33], ["O", "6g", 0.186, 0.6018, 0.1308], ["O", "6g", 0.2586, 0.7406, 0.6759]], "relaxed_in": "r²SCAN", "starting_structure": "a measured one from the Crystallography Open Database"}, "values": {"host_band_gap_eV": 6.45, "p_type_limit_above_valence_band_eV": null, "n_type_limit_below_conduction_band_eV": 0.83, "growth_for_these_limits": "the best for each doping", "are_only_lower_bounds": true}, "ground_state": {"method": "r²SCAN", "program": "our DFT code", "energy_above_hull_meV_per_atom": 30, "magnetic_order": "none"}, "notes_on_the_results": {"notes": ["Aligned by the mean electrostatic potential, HSE06's valence-band top lies 0.86 eV below r²SCAN's, and its conduction-band bottom 0.31 eV above r²SCAN's, whose gap is 5.29 eV with the supercell's settings. The chemical potentials are bounded by the crystal's competing phases, calculated in our DFT code with r²SCAN at 0 K, and by O₂ at 1000 K and 1 bar, with free energies from CODATA and the NIST-JANAF tables. Any lower form of its own formula is ignored. These energies put the crystal 30 meV per atom above its competing phases of other formulas, which is within the functional's error, so it is taken as level with them, which narrows the chemical potentials' range or fixes them.", "p-type limit: not settled, since the atoms didn't settle around one form of Si on O (6+), which might pin first. The structures that did settle put it at 1.00 eV or more, counted from the valence-band top into the gap. With the Fermi level at that value, the O vacancy (2+) costs nothing. This is with chemical potentials, counted from the elements at 0 K, of −6.17 eV for Ba, −6.86 eV for Si and −1.10 eV for O, in equilibrium with O₂ gas at 1000 K and 1 bar, solid SiO₂ from the Materials Project and solid BaSi₂O₅ from the Materials Project.", "In that growth, with the Fermi level at the valence-band top, the formation energies, in the order in which the donors would pin it, are −2.00 eV for the O vacancy (2+), −3.33 eV for interstitial Si (4+), −2.21 eV for Ba on O (4+), −0.62 eV for Si on O (6+), −0.12 eV for Si on O (5+, spin 1/2), 0.56 eV for interstitial Si (3+, spin 1/2), 0.85 eV for Si on O (4+), 0.51 eV for interstitial Ba (2+), 2.08 eV for Ba on O (3+, spin 1/2), 5.35 eV for Si on O (3+, spin 1/2), 4.68 eV for O on Si (2+), 5.84 eV for O on Ba (2+), 6.11 eV for Ba on O (2+), 7.80 eV for Si on O (2+), 5.20 eV for interstitial Ba (+, spin 1/2), 5.29 eV for O on Si (+, spin 1/2), 5.91 eV for O on Ba (+, spin 1/2), 12.15 eV for Ba on O (+, spin 1/2) and 12.49 eV for Si on O (+, spin 1/2). Around the O vacancy (2+), its 2 nearest Si (at first 1.66 Å away) move about 0.75 Å outwards.", "n-type limit: 0.83 eV, counted from the conduction-band bottom into the gap. With the Fermi level there, the Ba vacancy (2−) costs nothing. This is with chemical potentials, counted from the elements at 0 K, of −2.74 eV for Ba, 0.00 eV for Si and −4.53 eV for O, in equilibrium with elemental Si, solid SiO₂ from the Materials Project and solid BaSi₂O₅ from the Materials Project.", "In that growth, with the Fermi level at the conduction-band bottom, the formation energies, in the order in which the acceptors would pin it, are −1.67 eV for the Ba vacancy (2−), −0.69 eV for the Si vacancy (4−), −0.34 eV for O on Ba (4−), 4.23 eV for O on Si (6−), 2.68 eV for O on Ba (3−, spin 1/2), 1.83 eV for interstitial O (2−), 3.05 eV for the Si vacancy (3−, spin 1/2), 5.74 eV for O on Si (5−, spin 1/2), 2.39 eV for Si on O (2−), 5.75 eV for O on Si (4−), 10.55 eV for Ba on O (5−, spin 1/2), 6.89 eV for O on Si (3−, spin 1/2), 9.19 eV for Ba on O (4−), 5.08 eV for O on Ba (2−), 8.96 eV for Ba on O (3−, spin 1/2), 3.40 eV for interstitial O (−, spin 1/2), 3.43 eV for Si on O (−, spin 1/2), 9.45 eV for Ba on O (2−), 10.39 eV for O on Si (2−), 9.21 eV for O on Ba (−, spin 1/2), 9.67 eV for Ba on O (−, spin 1/2) and 13.98 eV for O on Si (−, spin 1/2). Where a defect costs more at a greater charge, by these energies it never takes that charge with the Fermi level in the gap. For a lower form of O on Si (6−) there is only a rough estimate from PBEsol, by which it would pin the Fermi level later. Around the Ba vacancy (2−), its 10 nearest O (at first 2.74 to 3.14 Å away) move about 0.05 Å outwards.", "HSE06 often falls short in a gap this wide. DD-RSH-CAM, a hybrid whose exact exchange follows the crystal's screening in r²SCAN, puts the band edges 8.7 eV apart, by our DFT code and without spin–orbit coupling. In oxides that is often 0.5 eV or more too wide. With its edges in place of HSE06's, the same defects would give an n-type limit of 1.47 eV. That can't be trusted across so large a difference, but the limits from HSE06 are probably too hopeful.", "O on Ba (4+), O on Ba (3+), O on Si (4+), O on Si (3+) and the Ba vacancy (−) are left out, since each doesn't hold that charge here, and takes electrons from the valence band or from distant atoms. Si on O (4−) and Si on O (3−) are left out, since each doesn't hold that charge here, and gives electrons to the conduction band or to distant atoms. Whether a defect holds a charge was tested only in PBEsol or r²SCAN, so a state that is left out might be held with the Fermi level between r²SCAN's band edge and HSE06's. One of the runs for each of O on Si (2+), O on Ba (4−), O on Si (2−) and O on Si (4−) gave no usable energy, so a cheaper form may have been missed. A hole or an electron in a wide orbital that is made of a band's own states is taken to move with that band's edge from r²SCAN to HSE06. The formation energies above include that change, which is 0.31 eV for Ba on O (+, spin 1/2) and 0.31 eV for Ba on O (5−, spin 1/2).", "The remaining notes are on the crystal's structure and ground state.", "The crystal's relaxation began in space group P3 with 42 atoms in the primitive cell, and ended within 0.03 Å of the higher symmetry of space group P321.", "Another structure of this formula, one from the Materials Project in space group P-6c2, lies 21 meV per atom below the crystal."]}, "run_times": {"this_property": ["Our DFT code, r²SCAN single point (42 atoms, 20 k-points): 67 s on 4 vCPUs (AMD EPYC 7R43).", "Our DFT code, HSE06 single point with band energies (42 atoms, 20 k-points, bands at 1 k-point): 3.0 min on 16 vCPUs (AMD EPYC).", "Our DFT code, r²SCAN single point with band energies (42 atoms, 45 k-points, bands at 4 k-points): 14 s on 16 vCPUs (AMD EPYC).", "Our DFT code, r²SCAN DFPT Γ-point phonons, permittivity and Born charges with their ground state (42 atoms, 20 k-points, further k-points of its own for the field's response): 2.5 min on 16 vCPUs (AMD EPYC).", "pydefect, finite-size charge corrections, 161 runs: 2 to 5 s each on 4 vCPUs, summing to 7.6 min.", "Our DFT code, r²SCAN DFPT permittivity and Born charges with their ground state (42 atoms, 20 k-points, further k-points of its own for the field's response): 3.2 min on 4 vCPUs (Intel Xeon Platinum 8124M).", "Our DFT code, RPA@r²SCAN dielectric matrix at one q-point with its ground state (42 atoms, 2 k-points, 2,058 empty bands, 150 eV screening cutoff): 2.1 min on 16 vCPUs (AMD EPYC).", "Our DFT code, DD-RSH-CAM single point (42 atoms, 20 k-points): 2.8 min on 16 vCPUs (AMD EPYC).", "Our DFT code, DD-RSH-CAM's screened stand-in single point with band energies (42 atoms, 20 k-points, bands at 1 k-point): 2.8 min on 16 vCPUs (AMD EPYC).", "Its runs, timed or not, include those on the perfect crystal, and any on an element, but not those behind its hull of competing phases."]}}